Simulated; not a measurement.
{"formula": "LiN2HO6", "space_group": "C2/c", "property": "refractive index and optical absorption", "method": {"name": "r²SCAN by independent particles, moved to HSE06's gap, without excitons, local fields, phonons or spin–orbit coupling", "program": "dft", "known_error": "In our tests on 54 crystals with direct gaps over 1.2 eV, it missed the refractive index measured below the gap by 3% on average, while Abbe numbers were about a quarter too high, and absorption near the edge was often only half the measured."}, "notes": ["Local fields, which are strong in a molecule or a molecular ion, would lower the index most along its bonds, and can halve the birefringence.", "The nitrate ion also absorbs light near 4.1 eV, by an excitation within the ion, which a band gap leaves out (in water at 303 nm: Holliman et al., 2017, Sci. Rep. 7, 11105).", "Coordinates of k are in the reciprocal axes of the conventional cell.", "The remaining notes are on the crystal's structure and ground state.", "The gap in r²SCAN is typically 20 to 30% too narrow, by our tests."], "caution": "The crystal's structure or ground state is in some doubt; see the notes after the results.", "structure": {"cell": {"a": 8.861, "b": 8.869, "c": 5.98, "beta": 112.05}, "sites": [["Li", "4e", 0, 0.196, 0.25], ["N", "8f", 0.22, 0.0941, 0.7655], ["H", "4e", 0, 0.8205, 0.25], ["O", "8f", 0.1028, 0.1933, 0.6643], ["O", "8f", 0.1403, 0.3666, 0.1903], ["O", "8f", 0.1822, 0.0326, 0.3079]], "relaxed_in": "r²SCAN", "starting_structure": "a calculated one from the Alexandria database"}, "values": {"refractive_index_at_long_wavelengths": 1.6, "electronic_permittivity": 2.56, "refractive_index_at_589_nm": 1.62, "refractive_index_at_589_nm_by_polarisation": {"at 11° from c": 1.4, "along b": 1.68, "at 11° from a": 1.77}, "birefringence_at_long_wavelengths": 0.342, "birefringence_at_589_nm": 0.366, "abbe_number": 38, "onset_of_direct_absorption_at_1_per_μm_eV": 5.43, "onset_above_band_gap_eV": 0.23, "onset_of_direct_absorption_at_10_per_μm_eV": 6.08, "direct_absorption_at_589_nm_per_μm": 0, "efficiency_of_an_ideal_solar_cell_0.5_μm_thick_by_direct_absorption_percent": 0.0}, "ground_state": {"method": "r²SCAN", "program": "dft", "energy_above_hull_meV_per_atom": 56, "magnetic_order": "none"}, "notes_on_the_results": {"notes": ["Every transition is moved up by 1.52 eV, which makes the least direct gap 5.20 eV, as in HSE06. That is also its band gap.", "The transition across r²SCAN's least direct gap, at the zone-boundary point k = (0, 1, 0), is weak: its Kane energy 2|p|²/m is 0.02 eV, as a mean over polarisations. The first transition at that point whose mean Kane energy is 1 eV or more lies 1.36 eV higher.", "Some polarisation reaches 1 per μm at 5.28 eV, and at 5.81 eV all of them do, a spread of 0.53 eV. The first polarisation lies at 27° from a and the last nearly perpendicular to the ab plane, 61° apart.", "Up to 12 eV, the mean ε₂, smoothed by 0.1 eV, has peaks of 0.59 at 6.1 eV and 6.9 at 7.2 eV.", "The onsets share the error of HSE06's gap. In our tests on crystals other than halides to which it gave 4 to 6 eV, HSE06 missed 14 measured band gaps by 0.4 eV on average, nearly always too narrow, and 28 edges of absorption by as much, either way.", "The remaining notes are on the crystal's structure and ground state.", "Started from a learned potential's guess instead, DFT relaxes the crystal into another form, with space group C2/c and 11.17 Å³ per atom, which is 7 meV per atom lower, and which the energy above the hull doesn't count."]}, "run_times": {"this_property": ["HSE06 single point with band energies (20 atoms, 36 k-points, bands at 4 k-points): 19 s on 16 vCPUs (Intel Xeon).", "r²SCAN single point with independent-particle optics (20 atoms, 80 k-points, 102 bands, k·p interpolation between the k-points): 60 s on 4 vCPUs (Intel Xeon).", "r²SCAN single point with independent-particle optics (20 atoms, 80 k-points, 1 k-point for the optics, 32 empty bands): 23 s on 4 vCPUs (Intel Xeon).", "Together these used 11 vCPU-minutes."]}}